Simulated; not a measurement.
{"series": "Responses to fields and strains: Hf0.5Zr0.5O2 with n uncompensated anion vacancies, in a cell of 32 formula units, as a (001) film at +2% strain", "what_changes": "the number n", "about": "These values are gathered from the members' own records, and the series may have further members that aren't given here. A pair of members is compared in the methods that have both. The methods disagree on it if two put it in opposite orders, each by more than any stated margin, and it's otherwise too close to tell if one is within that margin. Signs are counted likewise. A percentage is null where the mean size is within the margin. Agreement between methods doesn't show that they're right.", "quantities": [{"quantity": "the polar phase's static permittivity normal to the film", "methods_and_checks": ["DFT, for one domain at 0 K, from structures that the learned potential PET-MAD proposed. Each functional has its own relaxations. Against measurements, the static permittivity of stress-free cells in r²SCAN+rVV10 had errors of −31 to +145% (8 values) in HfO2 and its alloys and −11 to +27% (6 values) in ZrO2 and its alloys."], "members": [{"member": "n = 0 (Hf16Zr16O64)", "r²SCAN+rVV10": 25.7, "r²SCAN": 26.9, "PBEsol": 26.7, "LDA": 24.6}, {"member": "n = 1 (Hf16Zr16O63)", "r²SCAN+rVV10": 25.7, "r²SCAN": 26.9, "PBEsol": 26.6, "LDA": 24.5}, {"member": "n = 2 (Hf16Zr16O62)", "r²SCAN+rVV10": 25.4, "r²SCAN": 26.5, "PBEsol": 26.2, "LDA": 24.2}], "agreement": {"margin": 0.2, "all methods": {"on_each_member's_sign": {"agree": 3, "disagree": 0}, "on_each_pair's_order": {"agree": 2, "disagree": 0, "too_close_to_tell": 1}}, "r²SCAN against r²SCAN+rVV10": {"on_each_member's_sign": {"agree": 3, "disagree": 0}, "on_each_pair's_order": {"agree": 2, "disagree": 0, "too_close_to_tell": 1}, "mean_difference": 1.17, "mean_absolute_difference_as_percent_of_the_mean_size": 4.6, "mean_absolute_difference_in_changes_between_members_as_percent_of_their_mean_size": 33.3}, "PBEsol against r²SCAN+rVV10": {"on_each_member's_sign": {"agree": 3, "disagree": 0}, "on_each_pair's_order": {"agree": 2, "disagree": 0, "too_close_to_tell": 1}, "mean_difference": 0.9, "mean_absolute_difference_as_percent_of_the_mean_size": 3.5, "mean_absolute_difference_in_changes_between_members_as_percent_of_their_mean_size": 66.7}, "LDA against r²SCAN+rVV10": {"on_each_member's_sign": {"agree": 3, "disagree": 0}, "on_each_pair's_order": {"agree": 2, "disagree": 0, "too_close_to_tell": 1}, "mean_difference": -1.17, "mean_absolute_difference_as_percent_of_the_mean_size": 4.6, "mean_absolute_difference_in_changes_between_members_as_percent_of_their_mean_size": 33.3}}}, {"quantity": "the polar phase's e33, in C/m²", "methods_and_checks": ["DFT, for one domain at 0 K, from structures that the learned potential PET-MAD proposed. Each functional has its own relaxations. Signs are for an axis along the polarisation, as counted from the fluorite structure. This quantity wasn't checked against measurements in HfO2 or ZrO2."], "members": [{"member": "n = 0 (Hf16Zr16O64)", "r²SCAN+rVV10": -2.15, "r²SCAN": -2.11, "PBEsol": -2.08, "LDA": -2.17}, {"member": "n = 1 (Hf16Zr16O63)", "r²SCAN+rVV10": -2.32, "r²SCAN": -2.24, "PBEsol": -2.23, "LDA": -2.36}, {"member": "n = 2 (Hf16Zr16O62)", "r²SCAN+rVV10": -2.45, "r²SCAN": -2.35, "PBEsol": -2.36, "LDA": -2.52}], "agreement": {"margin": 0.015, "all methods": {"on_each_member's_sign": {"agree": 3, "disagree": 0}, "on_each_pair's_order": {"agree": 3, "disagree": 0}}, "r²SCAN against r²SCAN+rVV10": {"on_each_member's_sign": {"agree": 3, "disagree": 0}, "on_each_pair's_order": {"agree": 3, "disagree": 0}, "mean_difference": 0.0733, "mean_absolute_difference_as_percent_of_the_mean_size": 3.2, "mean_absolute_difference_in_changes_between_members_as_percent_of_their_mean_size": 20.0}, "PBEsol against r²SCAN+rVV10": {"on_each_member's_sign": {"agree": 3, "disagree": 0}, "on_each_pair's_order": {"agree": 3, "disagree": 0}, "mean_difference": 0.0833, "mean_absolute_difference_as_percent_of_the_mean_size": 3.6, "mean_absolute_difference_in_changes_between_members_as_percent_of_their_mean_size": 6.7}, "LDA against r²SCAN+rVV10": {"on_each_member's_sign": {"agree": 3, "disagree": 0}, "on_each_pair's_order": {"agree": 3, "disagree": 0}, "mean_difference": -0.0433, "mean_absolute_difference_as_percent_of_the_mean_size": 1.9, "mean_absolute_difference_in_changes_between_members_as_percent_of_their_mean_size": 16.7}}}, {"quantity": "the polar phase's d33 with its plane clamped, in pm/V", "methods_and_checks": ["DFT, for one domain at 0 K, from structures that the learned potential PET-MAD proposed. Each functional has its own relaxations. Signs are for an axis along the polarisation, as counted from the fluorite structure. This quantity wasn't checked against measurements in HfO2 or ZrO2."], "members": [{"member": "n = 0 (Hf16Zr16O64)", "r²SCAN+rVV10": -6.04, "r²SCAN": -5.87, "PBEsol": -6.06, "LDA": -6.19}, {"member": "n = 1 (Hf16Zr16O63)", "r²SCAN+rVV10": -6.89, "r²SCAN": -6.57, "PBEsol": -6.91, "LDA": -7.23}, {"member": "n = 2 (Hf16Zr16O62)", "r²SCAN+rVV10": -7.77, "r²SCAN": -7.27, "PBEsol": -7.82, "LDA": -8.34}], "agreement": {"margin": 0.05, "all methods": {"on_each_member's_sign": {"agree": 3, "disagree": 0}, "on_each_pair's_order": {"agree": 3, "disagree": 0}}, "r²SCAN against r²SCAN+rVV10": {"on_each_member's_sign": {"agree": 3, "disagree": 0}, "on_each_pair's_order": {"agree": 3, "disagree": 0}, "mean_difference": 0.33, "mean_absolute_difference_as_percent_of_the_mean_size": 4.8, "mean_absolute_difference_in_changes_between_members_as_percent_of_their_mean_size": 19.1}, "PBEsol against r²SCAN+rVV10": {"on_each_member's_sign": {"agree": 3, "disagree": 0}, "on_each_pair's_order": {"agree": 3, "disagree": 0}, "mean_difference": -0.03, "mean_absolute_difference_as_percent_of_the_mean_size": 0.4, "mean_absolute_difference_in_changes_between_members_as_percent_of_their_mean_size": 1.7}, "LDA against r²SCAN+rVV10": {"on_each_member's_sign": {"agree": 3, "disagree": 0}, "on_each_pair's_order": {"agree": 3, "disagree": 0}, "mean_difference": -0.353, "mean_absolute_difference_as_percent_of_the_mean_size": 5.1, "mean_absolute_difference_in_changes_between_members_as_percent_of_their_mean_size": 24.3}}}, {"quantity": "the monoclinic phase's static permittivity normal to the film, with its long axis (when stress-free) in the film's plane and its twofold axis in the film's plane", "methods_and_checks": ["DFT, for one domain at 0 K, from structures that the learned potential PET-MAD proposed. Each functional has its own relaxations. Against measurements, the static permittivity of stress-free cells in r²SCAN+rVV10 had errors of −31 to +145% (8 values) in HfO2 and its alloys and −11 to +27% (6 values) in ZrO2 and its alloys."], "members": [{"member": "n = 0 (Hf16Zr16O64)", "r²SCAN+rVV10": 20.9, "r²SCAN": 21.4, "PBEsol": 22.1, "LDA": 21.0}, {"member": "n = 1 (Hf16Zr16O63)", "r²SCAN+rVV10": 21.0, "r²SCAN": 21.4, "PBEsol": 22.2, "LDA": 21.2}, {"member": "n = 2 (Hf16Zr16O62)", "r²SCAN+rVV10": 21.4, "r²SCAN": 21.8, "PBEsol": 22.8, "LDA": 21.9}], "agreement": {"margin": 0.2, "all methods": {"on_each_member's_sign": {"agree": 3, "disagree": 0}, "on_each_pair's_order": {"agree": 2, "disagree": 0, "too_close_to_tell": 1}}, "r²SCAN against r²SCAN+rVV10": {"on_each_member's_sign": {"agree": 3, "disagree": 0}, "on_each_pair's_order": {"agree": 2, "disagree": 0, "too_close_to_tell": 1}, "mean_difference": 0.433, "mean_absolute_difference_as_percent_of_the_mean_size": 2.1, "mean_absolute_difference_in_changes_between_members_as_percent_of_their_mean_size": 20.0}, "PBEsol against r²SCAN+rVV10": {"on_each_member's_sign": {"agree": 3, "disagree": 0}, "on_each_pair's_order": {"agree": 2, "disagree": 0, "too_close_to_tell": 1}, "mean_difference": 1.27, "mean_absolute_difference_as_percent_of_the_mean_size": 6.0, "mean_absolute_difference_in_changes_between_members_as_percent_of_their_mean_size": 40.0}, "LDA against r²SCAN+rVV10": {"on_each_member's_sign": {"agree": 3, "disagree": 0}, "on_each_pair's_order": {"agree": 2, "disagree": 0, "too_close_to_tell": 1}, "mean_difference": 0.267, "mean_absolute_difference_as_percent_of_the_mean_size": 1.3, "mean_absolute_difference_in_changes_between_members_as_percent_of_their_mean_size": 80.0}}}]}